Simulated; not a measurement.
{"material": "amorphous SiO₂/largely crystalline HfO₂ with an oxide layer of 50% La and 50% Na", "family": "dipole layers between amorphous silica and largely crystalline hafnia", "design": {"dopant": "Na", "codopant": "La", "share": 50}, "added_cations_1e14_per_cm2": {"La": 3.63, "Na": 3.63}, "method": "Learned potentials made this structure. NEP89 quenched the two films, and PET-MAD relaxed them, and then, with every mass set to 25 u, melted the middle of the stack at 5000 K, held it at 3200 K for 4.5 ps, cooled it to 1400 K in 9 ps and then to 100 K, and relaxed it. r²SCAN at 500 eV (PAW, Γ point, dipole correction) then relaxed it for up to 12 steps, towards 0.12 eV/Å. Atoms tagged 0 stayed where the potentials put them, and those tagged 2 moved as one body. The undoped stacks' and crystalline oxides' values were calculated beforehand in the DFT code, with the same PAW files. A threshold shift is the vacuum step of a blank, which is the same stack with a layer of HfO₂, less this stack's.", "check_against_measurements": "This method missed its check: for six elements, differences between mean shifts were 0.32 V off, where 0.25 was allowed and predicting no change gives 0.44. That supports a large change's direction, and not its size. The other quantities are unchecked. No measured shift was compared for Na.", "limits": "There is no silicon channel, gate metal or fixed charge, and the layer was put at the interface by hand. The potentials have no explicit long-range electrostatics. PET-MAD's energies favour large dipoles more than r²SCAN's do, so it probably exaggerates differences between layers. The slab's free faces can set its gap. The melt's height is fixed by an assumed volume for each oxide, which the added thickness mostly repeats.", "note": "This is one small glass. Its step scatters from glass to glass by 0.6 to 1.2 V, depending on the layer, so only the mean of many is a prediction. A state's shares are as the DFT code divides it among the atoms, and another division would give other shares.", "zero_of_the_shifts": "The blank only adds HfO₂ to HfO₂, which should shift nothing, yet its vacuum step lies 0.26 ± 0.05 V from that of the stack with no layer, for an unknown cause. So the zero of these shifts is unsure by about that much, and those from the blank were mostly more negative than the measured ones.", "threshold_shift_of_all_cells_V": {"mean": -1.167, "standard_error": 0.083, "cells": 125, "mean_from_the_stack_with_no_layer": -0.897}, "r2SCAN": {"vacuum_step_hafnia_less_silica_eV": 0.871, "slab_gap_eV": 3.477, "highest_filled_state_shares": {"Si": 0.0, "O": 0.96, "Hf": 0.04, "Na": 0.0, "La": 0.0}, "lowest_empty_state_shares": {"Si": 0.24, "O": 0.72, "Hf": 0.0, "Na": 0.04, "La": 0.0}, "threshold_shift_V": -2.415, "largest_force_left_eV_per_angstrom": 0.066, "dopants": {"La": {"effective_coordination_number": 5.67, "oxygen_bond_angstrom": 2.416, "share_of_its_oxygens_on_Si": 0.22, "share_of_its_oxygens_on_Hf": 0.83}, "Na": {"effective_coordination_number": 3.57, "oxygen_bond_angstrom": 2.35, "share_of_its_oxygens_on_Si": 0.73, "share_of_its_oxygens_on_Hf": 0.33}}, "Si_O_Si_bridges": 45, "oxygens_on_one_Si": 6, "O_O_bonds": 0}, "structure_from_the_learned_potentials": {"cell_angstrom": [10.5, 10.5, 29.0], "elements": "Si O Si Si Si O O O O Si O O Si O O O O O Si O O Si O O Si Si O Si O Si O O O O Si O O Si O Si O O O Si Si O Si Si Si O Si O O O Si O O O O O O O O Si O O O O O Si O O Hf O Hf O O O O O O Hf O O O Hf Hf O Hf O O Hf Hf Hf O O Hf O Hf O O Hf Hf Hf O Hf O O O Hf O O Hf Hf Hf O O O O O O Hf O O Hf O O O O O O O O O O Hf O O Hf Hf O O O O O Na O O O Na O O O La La Na La O La Na", "tags": "0000100111000100000111001101100111011011100001101100001110011011110010002212121222122121222221112111211221222211221221211221112222211111121111111111111111111111", "positions_angstrom": [[8.664, 9.329, 6.288], [10.185, 8.838, 6.227], [7.684, 6.596, 6.141], [7.259, 2.282, 8.567], [8.895, 8.624, 11.245], [2.057, 10.131, 6.209], [5.978, 1.662, 7.774], [2.396, 5.929, 11.428], [4.424, 7.558, 11.954], [2.79, 2.36, 9.125], [9.453, 3.037, 5.295], [3.985, 9.291, 7.685], [4.941, 5.082, 6.315], [10.312, 0.136, 9.253], [10.035, 4.465, 7.544], [1.264, 8.725, 8.273], [8.048, 9.364, 7.808], [1.68, 3.224, 8.341], [7.469, 8.053, 8.608], [3.603, 10.129, 12.533], [3.529, 7.346, 9.502], [1.964, 9.986, 12.411], [6.226, 5.941, 5.798], [8.746, 0.332, 5.678], [5.189, 4.381, 9.261], [3.784, 6.514, 10.867], [8.416, 2.32, 7.452], [9.315, 0.893, 10.286], [4.164, 3.16, 9.356], [5.539, 1.998, 6.228], [4.389, 0.881, 5.957], [10.366, 5.795, 12.442], [10.23, 8.214, 10.384], [7.881, 1.456, 9.784], [3.386, 0.126, 6.999], [2.247, 1.925, 10.548], [0.418, 4.964, 9.981], [2.026, 5.938, 6.162], [8.867, 10.269, 11.358], [4.747, 9.24, 11.825], [6.726, 3.743, 9.178], [6.88, 1.986, 5.305], [7.811, 8.13, 5.54], [4.512, 8.522, 8.986], [0.859, 4.606, 8.458], [10.119, 2.107, 10.972], [1.105, 2.173, 11.654], [1.22, 8.806, 6.652], [1.001, 5.117, 11.534], [4.905, 5.356, 10.536], [9.922, 4.499, 5.915], [8.8, 5.603, 5.519], [1.813, 5.718, 7.763], [5.887, 7.891, 8.467], [8.902, 5.182, 13.059], [1.326, 3.674, 12.183], [6.12, 9.387, 12.573], [4.932, 5.23, 7.918], [3.539, 5.602, 5.696], [1.777, 9.652, 10.797], [1.311, 0.982, 12.706], [0.9, 5.006, 5.398], [4.786, 9.53, 10.221], [0.698, 9.301, 9.659], [7.765, 8.035, 10.183], [8.686, 8.136, 12.71], [4.967, 3.49, 6.004], [1.839, 7.519, 5.909], [1.486, 8.985, 13.507], [8.409, 1.913, 5.881], [7.998, 6.759, 7.756], [3.024, 1.074, 8.242], [6.361, 5.166, 22.18], [7.473, 3.416, 21.889], [3.008, 10.5, 19.687], [10.194, 10.414, 21.692], [7.452, 4.939, 16.861], [7.804, 1.667, 23.703], [4.432, 6.954, 17.514], [4.995, 1.664, 23.655], [10.193, 3.409, 21.687], [3.697, 10.413, 23.278], [7.056, 10.071, 17.89], [2.225, 10.413, 21.886], [7.475, 10.418, 21.89], [8.423, 6.698, 16.528], [1.11, 1.663, 22.169], [9.551, 0.437, 18.64], [1.111, 8.663, 22.171], [2.553, 8.664, 23.701], [2.552, 1.666, 23.694], [8.949, 3.413, 23.276], [1.111, 5.162, 22.17], [0.546, 5.125, 18.17], [10.281, 1.478, 16.36], [9.267, 8.731, 16.418], [6.362, 8.668, 22.178], [3.962, 1.719, 19.213], [8.034, 7.036, 19.805], [7.687, 1.074, 15.144], [4.945, 10.416, 21.695], [3.283, 7.111, 19.245], [5.516, 5.137, 17.569], [8.948, 10.416, 23.278], [7.806, 5.164, 23.705], [8.604, 0.267, 16.61], [10.247, 1.664, 23.648], [4.996, 5.165, 23.654], [2.223, 6.913, 21.887], [6.359, 1.667, 22.179], [7.737, 2.145, 17.481], [4.861, 3.917, 16.27], [3.698, 6.912, 23.279], [3.695, 3.413, 23.278], [0.57, 1.789, 18.21], [10.192, 6.912, 21.688], [4.995, 8.663, 23.651], [6.657, 7.703, 15.685], [2.552, 5.163, 23.7], [1.847, 0.134, 18.046], [7.172, 1.602, 20.146], [8.951, 6.914, 23.279], [7.805, 8.67, 23.705], [1.513, 1.716, 20.099], [2.99, 3.496, 19.746], [7.359, 5.151, 20.086], [4.944, 6.914, 21.695], [10.247, 5.162, 23.644], [4.944, 3.414, 21.696], [2.224, 3.415, 21.883], [10.247, 8.659, 23.647], [7.048, 7.15, 18.084], [9.215, 8.697, 19.9], [7.719, 5.545, 12.041], [1.477, 5.019, 20.068], [5.619, 8.631, 17.285], [9.52, 6.518, 18.48], [7.473, 6.917, 21.895], [7.934, 10.247, 19.746], [7.756, 3.283, 19.241], [1.894, 8.666, 20.075], [4.193, 9.008, 18.965], [6.695, 8.65, 20.152], [10.204, 5.37, 16.348], [9.774, 3.48, 18.573], [7.486, 0.548, 13.079], [8.559, 6.048, 14.45], [9.06, 3.642, 13.422], [5.883, 3.512, 18.672], [10.418, 7.65, 14.089], [4.74, 10.072, 16.318], [1.885, 3.435, 18.005], [1.776, 6.814, 18.014], [0.331, 8.706, 18.299], [6.666, 7.236, 13.422], [2.883, 9.732, 15.191], [5.405, 1.78, 17.084], [4.029, 5.182, 19.301], [8.894, 3.388, 15.691], [8.426, 5.327, 9.909]]}, "structure_after_r2SCAN": {"cell_angstrom": [10.5, 10.5, 29.0], "elements": "Si O Si Si Si O O O O Si O O Si O O O O O Si O O Si O O Si Si O Si O Si O O O O Si O O Si O Si O O O Si Si O Si Si Si O Si O O O Si O O O O O O O O Si O O O O O Si O O Hf O Hf O O O O O O Hf O O O Hf Hf O Hf O O Hf Hf Hf O O Hf O Hf O O Hf Hf Hf O Hf O O O Hf O O Hf Hf Hf O O O O O O Hf O O Hf O O O O O O O O O O Hf O O Hf Hf O O O O O Na O O O Na O O O La La Na La O La Na", "tags": "0000100111000100000111001101100111011011100001101100001110011011110010002212121222122121222221112111211221222211221221211221112222211111121111111111111111111111", "positions_angstrom": [[8.664, 9.329, 6.288], [10.185, 8.838, 6.227], [7.684, 6.596, 6.141], [7.259, 2.282, 8.567], [8.906, 8.552, 11.241], [2.057, 10.131, 6.209], [5.978, 1.662, 7.774], [2.41, 5.866, 11.391], [4.411, 7.5, 11.968], [2.776, 2.347, 9.136], [9.453, 3.037, 5.295], [3.985, 9.291, 7.685], [4.941, 5.082, 6.315], [10.327, 0.099, 9.276], [10.035, 4.465, 7.544], [1.264, 8.725, 8.273], [8.048, 9.364, 7.808], [1.68, 3.224, 8.341], [7.469, 8.053, 8.608], [3.655, 10.063, 12.53], [3.533, 7.335, 9.494], [2.022, 9.907, 12.498], [6.226, 5.941, 5.798], [8.746, 0.332, 5.678], [5.183, 4.371, 9.26], [3.791, 6.492, 10.859], [8.416, 2.32, 7.452], [9.319, 0.847, 10.308], [4.141, 3.164, 9.365], [5.539, 1.998, 6.228], [4.389, 0.881, 5.957], [10.367, 5.603, 12.425], [10.22, 8.155, 10.343], [7.912, 1.453, 9.767], [3.386, 0.126, 6.999], [2.237, 1.823, 10.525], [0.426, 4.915, 9.981], [2.026, 5.938, 6.162], [8.836, 10.195, 11.333], [4.8, 9.147, 11.863], [6.719, 3.734, 9.173], [6.88, 1.986, 5.305], [7.811, 8.13, 5.54], [4.512, 8.522, 8.986], [0.859, 4.606, 8.458], [10.141, 2.029, 11.021], [1.141, 2.08, 11.678], [1.22, 8.806, 6.652], [1.041, 5.018, 11.528], [4.932, 5.354, 10.522], [9.922, 4.499, 5.915], [8.8, 5.603, 5.519], [1.813, 5.718, 7.763], [5.887, 7.891, 8.467], [9.002, 4.9, 13.184], [1.435, 3.585, 12.15], [6.178, 9.237, 12.607], [4.932, 5.23, 7.918], [3.539, 5.602, 5.696], [1.759, 9.571, 10.87], [1.362, 0.913, 12.746], [0.9, 5.006, 5.398], [4.825, 9.48, 10.249], [0.712, 9.262, 9.691], [7.771, 7.965, 10.18], [8.769, 8.016, 12.693], [4.967, 3.49, 6.004], [1.839, 7.519, 5.909], [1.552, 8.915, 13.607], [8.409, 1.913, 5.881], [7.998, 6.759, 7.756], [3.024, 1.074, 8.242], [6.726, 4.251, 22.262], [7.838, 2.501, 21.972], [3.293, 9.61, 19.772], [10.559, 9.499, 21.774], [7.586, 4.185, 16.543], [8.168, 0.752, 23.786], [4.69, 6.084, 17.586], [5.359, 0.749, 23.738], [10.558, 2.494, 21.77], [4.062, 9.498, 23.361], [7.324, 9.224, 17.961], [2.59, 9.498, 21.969], [7.839, 9.503, 21.972], [8.673, 5.901, 16.588], [1.474, 0.748, 22.251], [9.821, -0.431, 18.732], [1.476, 7.748, 22.254], [2.918, 7.749, 23.784], [2.917, 0.751, 23.777], [9.314, 2.498, 23.359], [1.476, 4.247, 22.252], [0.807, 4.241, 18.222], [10.603, 0.616, 16.439], [9.567, 7.946, 16.499], [6.727, 7.753, 22.26], [4.26, 0.839, 19.284], [8.313, 6.138, 19.864], [8.011, 0.268, 15.198], [5.31, 9.501, 21.778], [3.551, 6.195, 19.324], [5.765, 4.269, 17.56], [9.313, 9.501, 23.361], [8.17, 4.25, 23.788], [8.891, -0.543, 16.698], [10.612, 0.749, 23.73], [5.36, 4.25, 23.736], [2.588, 5.998, 21.97], [6.724, 0.752, 22.261], [8.073, 1.306, 17.565], [4.977, 2.967, 16.427], [4.062, 5.998, 23.362], [4.06, 2.498, 23.361], [0.841, 0.912, 18.313], [10.557, 5.997, 21.77], [5.36, 7.748, 23.734], [6.862, 7.04, 15.803], [2.917, 4.248, 23.782], [2.131, -0.755, 18.098], [7.397, 0.68, 20.202], [9.316, 5.999, 23.362], [8.17, 7.755, 23.787], [1.826, 0.805, 20.17], [3.262, 2.613, 19.811], [7.736, 4.243, 20.19], [5.309, 5.999, 21.777], [10.612, 4.247, 23.727], [5.309, 2.499, 21.778], [2.589, 2.5, 21.965], [10.612, 7.744, 23.73], [7.291, 6.231, 18.145], [9.502, 7.796, 19.985], [7.734, 5.288, 12.26], [1.761, 4.115, 20.13], [5.829, 7.819, 17.43], [9.788, 5.641, 18.523], [7.838, 6.002, 21.977], [8.216, 9.341, 19.829], [8.083, 2.373, 19.405], [2.189, 7.767, 20.148], [4.475, 8.109, 19.094], [6.99, 7.744, 20.214], [10.389, 4.466, 16.403], [10.056, 2.604, 18.685], [7.526, 0.379, 13.117], [8.855, 5.85, 14.504], [9.192, 3.353, 13.505], [6.291, 2.73, 18.699], [10.434, 7.558, 14.162], [4.91, 9.246, 16.467], [2.14, 2.543, 18.069], [2.04, 5.905, 18.092], [0.609, 7.814, 18.392], [6.819, 7.077, 13.582], [2.758, 9.469, 15.653], [5.712, 0.915, 17.23], [4.311, 4.277, 19.354], [9.164, 2.556, 15.717], [8.406, 5.345, 10.151]]}, "run_times": ["melt and quench of 2 cells with the learned potential PET-MAD, 64 runs (160 atoms): 2,275 to 6,032 s each on 4 vCPUs (AMD EPYC, Intel Xeon).", "r²SCAN relaxation, 125 runs (160 atoms): 146 to 963 s each on 16 vCPUs (AMD EPYC, Intel Xeon).", "HSE06 single point, 4 runs (160 atoms): 442 to 851 s each on 16 vCPUs (AMD EPYC, Intel Xeon)."]}